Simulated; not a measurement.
{"formula": "Tl2HgTcCl8", "space_group": "P-1", "property": "band gap", "method": {"name": "HSE06, without phonons or spin–orbit coupling", "program": "dft", "known_error": "In our one test on a magnet of a 4d or 5d metal HSE06's gap was about 2 eV wider than the measured one, and in 44 magnetic insulators of 3d metals it missed by 0.7 eV on average."}, "notes": ["Whether the gap is direct is judged in the zone of the magnetic cell, which is twice as large as the crystal's primitive cell and folds its bands.", "Excitations within a partly filled d shell can absorb light far below this gap.", "Spin–orbit coupling, which is left out, may change this gap.", "The remaining notes are on the crystal's structure and ground state.", "r²SCAN+rVV10 can choose the wrong magnetic order, or give one to a crystal that really has none."], "structure": {"cell": {"a": 6.601, "b": 6.829, "c": 8.917, "alpha": 74.45, "beta": 71.37, "gamma": 64.48}, "sites": [["Tl", "2i", 0.3796, 0.3938, 0.3146], ["Hg", "1a", 0, 0, 0], ["Tc", "1b", 0, 0, 0.5], ["Cl", "2i", 0.1458, 0.6284, 0.6153], ["Cl", "2i", 0.1859, 0.6282, 1.0004], ["Cl", "2i", 0.2098, 0.0826, 0.6284], ["Cl", "2i", 0.3106, 0.932, 0.2701]], "relaxed_in": "r²SCAN+rVV10", "starting_structure": "a calculated one from the Alexandria database"}, "values": {"band_gap_eV": 2.78, "gap_type": "indirect", "least_direct_gap_eV": 2.82, "band_gap_with_spin_orbit_eV": null}, "ground_state": {"method": "r²SCAN+rVV10", "program": "dft", "energy_above_hull_meV_per_atom": 41, "band_gap_eV": 1.85, "band_gap_with_spin_orbit_eV": 1.82, "magnetic_order": "antiferromagnetic"}, "notes_on_the_results": {"notes": ["HSE06 with spin–orbit coupling isn't set up here for magnets. The change that the coupling makes in r²SCAN+rVV10 would leave a gap of 2.75 eV, but what it does to this partly filled shell there needn't hold in HSE06."]}, "run_times": {"this_property": ["HSE06 single point with band energies (24 atoms, 18 k-points, bands at 6 k-points, spin-polarised): 49 s on 32 vCPUs (AMD EPYC)."]}}